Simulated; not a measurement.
{"material": "amorphous Zr₀.₆Hf₀.₄O₂ on 4H-SiC", "family": "amorphous insulators on GaN and silicon carbide", "design": {"channel": "4H-SiC", "host": "Zr", "guest": "Hf", "share": 0.4, "nitrogen": 0}, "what": "one periodic stack of amorphous Zr₀.₆Hf₀.₄O₂ and 4H-SiC(0001), with two interfaces", "formula": "Hf12Zr18C120H24O72Si120", "method": "Quenched from the melt with the learned potential PET-MAD, and partly relaxed in r²SCAN with the channel's inner planes held. The barriers use this stack's line-up, HSE06 edges for the channel, and dielectric-dependent PBE0 edges for the vibrating glass. The channel is two mirrored halves, whose backs are capped with hydrogen and face each other across a gap.", "check_against_measurements": {"summary": "Barriers for holes were compared with 18 photoemission values from three groups, mostly of simple oxides on GaN. A change of insulator within one group's values was 0.63 eV off, against 1.03 eV for predicting no change, but among the metal oxides alone it was hardly better than predicting no change. Barriers for electrons failed the same check (1.6 eV off, no better than no change), and oxynitrides, the interface's own dipole and the other properties are unchecked.", "properties": {"barrier for holes": {"bar": "missed, with an error in a change of 0.63 eV, where 0.5 was allowed and predicting no change gives 1.03", "least_change_taken_as_resolved": "0.65 eV"}}, "failed": {"barrier for electrons": "an error in a change of 1.63 eV, against a bar of 0.50 and 1.60 for predicting no change"}}, "known_limit": "Against 12 measured cases on GaN and SiC, ten of this method's conduction edges were within about 0.8 eV, as often high as low. MgO's was about 3 eV too low, and that of an oxide of Al and Ti 1.5 eV too high. So a change in the barrier for electrons between insulators was no better than predicting none.", "caveats": ["By our own rule, a cell is partly crystallised if its cations' strongest Bragg peak is over half a perfect crystal's. Glassy ones have 0.15 to 0.4 of it, and some lie between.", "The hybrid's gaps of these glasses can miss those of real films by about 2 eV either way. Silica's is 9.9 eV against a measured 8.9 (Afanas'ev and Stesmans, 2000), and MgO's barriers on GaN are 2.3 eV for holes and 0.1 for electrons, against a measured 1.2 and 2.8 (Supardan and colleagues, 2019)."], "quench_ps": 13.8, "partly_crystallised": false, "strongest_bragg_peak_of_the_cations": 0.327, "barriers_ev": {"electrons": 0.433, "holes": 2.062}, "r2scan_gap_at_one_k_point_ev": 2.558, "largest_force_left_ev_angstrom": 0.103, "structure_from_learned_potential": {"lattice_angstrom": [[9.228, 5.328, 0.0], [-9.228, 5.328, 0.0], [0.0, 0.0, 43.563]], "sites_fractional": [["Si", 0.0027, 0.5005, 0.6296], ["Si", 0.1663, 0.8348, 0.6277], ["Si", 0.9964, 0.0018, 0.6277], ["Si", 0.1652, 0.332, 0.6301], ["Si", 0.3335, 0.6735, 0.6293], ["Si", 0.3297, 0.1659, 0.6293], ["Si", 0.4996, 0.4994, 0.6298], ["Si", 0.6628, 0.8301, 0.6301], ["Si", 0.5048, 0.0039, 0.6286], ["Si", 0.6648, 0.3328, 0.6297], ["Si", 0.8327, 0.6666, 0.6299], ["Si", 0.8349, 0.1728, 0.6307], ["C", 0.166, 0.668, 0.6142], ["C", 0.3349, 0.0014, 0.615], ["C", 0.1653, 0.1674, 0.6141], ["C", 0.333, 0.5026, 0.6164], ["C", 0.5011, 0.8351, 0.6145], ["C", 0.4978, 0.333, 0.6151], ["C", 0.6659, 0.6661, 0.6152], ["C", 0.828, 0.0006, 0.6158], ["C", 0.6688, 0.1698, 0.6145], ["C", 0.8342, 0.5003, 0.6159], ["C", 0.9984, 0.8338, 0.6145], ["C", 0.0014, 0.3346, 0.6148], ["Si", 0.1664, 0.6666, 0.5711], ["Si", 0.3338, 0.0005, 0.5714], ["Si", 0.1665, 0.1671, 0.5712], ["Si", 0.3331, 0.5004, 0.572], ["Si", 0.5005, 0.8336, 0.5713], ["Si", 0.4995, 0.3333, 0.5716], ["Si", 0.6664, 0.6665, 0.5716], ["Si", 0.8317, 0.0002, 0.5718], ["Si", 0.6674, 0.1674, 0.5714], ["Si", 0.8335, 0.4999, 0.5719], ["Si", 0.9994, 0.8331, 0.5712], ["Si", 0.0001, 0.3334, 0.5716], ["C", 0.1667, 0.5, 0.5569], ["C", 0.3333, 0.8333, 0.5569], ["C", 0.1667, 1.0, 0.5569], ["C", 0.3333, 0.3333, 0.5569], ["C", 0.5, 0.6667, 0.5569], ["C", 0.5, 0.1667, 0.5569], ["C", 0.6667, 0.5, 0.5569], ["C", 0.8333, 0.8333, 0.5569], ["C", 0.6667, 1.0, 0.5569], ["C", 0.8333, 0.3333, 0.5569], ["C", 0.0, 0.6667, 0.5569], ["C", 0.0, 0.1667, 0.5569], ["Si", 0.1667, 0.5, 0.5135], ["Si", 0.3333, 0.8333, 0.5135], ["Si", 0.1667, 1.0, 0.5135], ["Si", 0.3333, 0.3333, 0.5135], ["Si", 0.5, 0.6667, 0.5135], ["Si", 0.5, 0.1667, 0.5135], ["Si", 0.6667, 0.5, 0.5135], ["Si", 0.8333, 0.8333, 0.5135], ["Si", 0.6667, 1.0, 0.5135], ["Si", 0.8333, 0.3333, 0.5135], ["Si", 0.0, 0.6667, 0.5135], ["Si", 0.0, 0.1667, 0.5135], ["C", 0.1667, 0.6667, 0.499], ["C", 0.3333, 0.0, 0.499], ["C", 0.1667, 0.1667, 0.499], ["C", 0.3333, 0.5, 0.499], ["C", 0.5, 0.8333, 0.499], ["C", 0.5, 0.3333, 0.499], ["C", 0.6667, 0.6667, 0.499], ["C", 0.8333, 0.0, 0.499], ["C", 0.6667, 0.1667, 0.499], ["C", 0.8333, 0.5, 0.499], ["C", 0.0, 0.8333, 0.499], ["C", 0.0, 0.3333, 0.499], ["Si", 0.1667, 0.6667, 0.4557], ["Si", 0.3333, 0.0, 0.4557], ["Si", 0.1667, 0.1667, 0.4557], ["Si", 0.3333, 0.5, 0.4557], ["Si", 0.5, 0.8333, 0.4557], ["Si", 0.5, 0.3333, 0.4557], ["Si", 0.6667, 0.6667, 0.4557], ["Si", 0.8333, 0.0, 0.4557], ["Si", 0.6667, 0.1667, 0.4557], ["Si", 0.8333, 0.5, 0.4557], ["Si", 0.0, 0.8333, 0.4557], ["Si", 0.0, 0.3333, 0.4557], ["C", 1.0, 0.5, 0.4413], ["C", 0.1667, 0.8333, 0.4413], ["C", 0.0, 0.0, 0.4413], ["C", 0.1667, 0.3333, 0.4413], ["C", 0.3333, 0.6667, 0.4413], ["C", 0.3333, 0.1667, 0.4413], ["C", 0.5, 0.5, 0.4413], ["C", 0.6667, 0.8333, 0.4413], ["C", 0.5, 1.0, 0.4413], ["C", 0.6667, 0.3333, 0.4413], ["C", 0.8333, 0.6667, 0.4413], ["C", 0.8333, 0.1667, 0.4413], ["Si", 1.0, 0.5, 0.3979], ["Si", 0.1667, 0.8333, 0.3979], ["Si", 0.0, 0.0, 0.3979], ["Si", 0.1667, 0.3333, 0.3979], ["Si", 0.3333, 0.6667, 0.3979], ["Si", 0.3333, 0.1667, 0.3979], ["Si", 0.5, 0.5, 0.3979], ["Si", 0.6667, 0.8333, 0.3979], ["Si", 0.5, 1.0, 0.3979], ["Si", 0.6667, 0.3333, 0.3979], ["Si", 0.8333, 0.6667, 0.3979], ["Si", 0.8333, 0.1667, 0.3979], ["C", 0.1667, 0.6667, 0.3834], ["C", 0.3333, 0.0, 0.3834], ["C", 0.1667, 0.1667, 0.3834], ["C", 0.3333, 0.5, 0.3834], ["C", 0.5, 0.8333, 0.3834], ["C", 0.5, 0.3333, 0.3834], ["C", 0.6667, 0.6667, 0.3834], ["C", 0.8333, 0.0, 0.3834], ["C", 0.6667, 0.1667, 0.3834], ["C", 0.8333, 0.5, 0.3834], ["C", 0.0, 0.8333, 0.3834], ["C", 0.0, 0.3333, 0.3834], ["H", 0.1667, 0.6667, 0.3588], ["H", 0.3333, 0.0, 0.3588], ["H", 0.1667, 0.1667, 0.3588], ["H", 0.3333, 0.5, 0.3588], ["H", 0.5, 0.8333, 0.3588], ["H", 0.5, 0.3333, 0.3588], ["H", 0.6667, 0.6667, 0.3588], ["H", 0.8333, 0.0, 0.3588], ["H", 0.6667, 0.1667, 0.3588], ["H", 0.8333, 0.5, 0.3588], ["H", 0.0, 0.8333, 0.3588], ["H", 0.0, 0.3333, 0.3588], ["Si", 0.0007, 0.505, 0.001], ["Si", 0.1662, 0.8364, 0.9991], ["Si", 0.0035, 0.0045, 0.0007], ["Si", 0.1673, 0.3342, 0.0002], ["Si", 0.3309, 0.6649, 0.9996], ["Si", 0.3369, 0.1692, 0.9978], ["Si", 0.4995, 0.5035, 0.0008], ["Si", 0.6698, 0.8356, 0.0008], ["Si", 0.4993, 0.002, 0.9992], ["Si", 0.6679, 0.3374, 0.0005], ["Si", 0.8361, 0.673, 0.9987], ["Si", 0.8328, 0.1683, 0.0], ["C", 0.168, 0.671, 0.014], ["C", 0.3336, 0.0014, 0.0132], ["C", 0.1711, 0.1697, 0.014], ["C", 0.3321, 0.5017, 0.0152], ["C", 0.4992, 0.8342, 0.0133], ["C", 0.5001, 0.3353, 0.0138], ["C", 0.6687, 0.669, 0.0142], ["C", 0.8354, 0.0037, 0.0146], ["C", 0.6654, 0.1674, 0.0142], ["C", 0.8341, 0.5048, 0.0143], ["C", 0.0021, 0.8363, 0.0146], ["C", 0.9995, 0.3354, 0.0138], ["Si", 0.167, 0.6677, 0.0577], ["Si", 0.3332, 0.0003, 0.0573], ["Si", 0.1681, 0.1673, 0.0575], ["Si", 0.333, 0.5004, 0.058], ["Si", 0.4996, 0.8334, 0.0574], ["Si", 0.4995, 0.3333, 0.0574], ["Si", 0.6674, 0.667, 0.0577], ["Si", 0.8338, 0.0008, 0.0579], ["Si", 0.6661, 0.1664, 0.0577], ["Si", 0.8334, 0.5012, 0.0577], ["Si", 0.0005, 0.8336, 0.0577], ["Si", 0.9998, 0.3335, 0.0576], ["C", 0.1667, 0.5, 0.0721], ["C", 0.3333, 0.8333, 0.0721], ["C", 0.1667, 1.0, 0.0721], ["C", 0.3333, 0.3333, 0.0721], ["C", 0.5, 0.6667, 0.0721], ["C", 0.5, 0.1667, 0.0721], ["C", 0.6667, 0.5, 0.0721], ["C", 0.8333, 0.8333, 0.0721], ["C", 0.6667, 1.0, 0.0721], ["C", 0.8333, 0.3333, 0.0721], ["C", 0.0, 0.6667, 0.0721], ["C", 0.0, 0.1667, 0.0721], ["Si", 0.1667, 0.5, 0.1156], ["Si", 0.3333, 0.8333, 0.1156], ["Si", 0.1667, 1.0, 0.1156], ["Si", 0.3333, 0.3333, 0.1156], ["Si", 0.5, 0.6667, 0.1156], ["Si", 0.5, 0.1667, 0.1156], ["Si", 0.6667, 0.5, 0.1156], ["Si", 0.8333, 0.8333, 0.1156], ["Si", 0.6667, 1.0, 0.1156], ["Si", 0.8333, 0.3333, 0.1156], ["Si", 0.0, 0.6667, 0.1156], ["Si", 0.0, 0.1667, 0.1156], ["C", 0.1667, 0.6667, 0.1301], ["C", 0.3333, 0.0, 0.1301], ["C", 0.1667, 0.1667, 0.1301], ["C", 0.3333, 0.5, 0.1301], ["C", 0.5, 0.8333, 0.1301], ["C", 0.5, 0.3333, 0.1301], ["C", 0.6667, 0.6667, 0.1301], ["C", 0.8333, 0.0, 0.1301], ["C", 0.6667, 0.1667, 0.1301], ["C", 0.8333, 0.5, 0.1301], ["C", 0.0, 0.8333, 0.1301], ["C", 0.0, 0.3333, 0.1301], ["Si", 0.1667, 0.6667, 0.1734], ["Si", 0.3333, 0.0, 0.1734], ["Si", 0.1667, 0.1667, 0.1734], ["Si", 0.3333, 0.5, 0.1734], ["Si", 0.5, 0.8333, 0.1734], ["Si", 0.5, 0.3333, 0.1734], ["Si", 0.6667, 0.6667, 0.1734], ["Si", 0.8333, 0.0, 0.1734], ["Si", 0.6667, 0.1667, 0.1734], ["Si", 0.8333, 0.5, 0.1734], ["Si", 0.0, 0.8333, 0.1734], ["Si", 0.0, 0.3333, 0.1734], ["C", 1.0, 0.5, 0.1877], ["C", 0.1667, 0.8333, 0.1877], ["C", 0.0, 0.0, 0.1877], ["C", 0.1667, 0.3333, 0.1877], ["C", 0.3333, 0.6667, 0.1877], ["C", 0.3333, 0.1667, 0.1877], ["C", 0.5, 0.5, 0.1877], ["C", 0.6667, 0.8333, 0.1877], ["C", 0.5, 1.0, 0.1877], ["C", 0.6667, 0.3333, 0.1877], ["C", 0.8333, 0.6667, 0.1877], ["C", 0.8333, 0.1667, 0.1877], ["Si", 1.0, 0.5, 0.2312], ["Si", 0.1667, 0.8333, 0.2312], ["Si", 0.0, 0.0, 0.2312], ["Si", 0.1667, 0.3333, 0.2312], ["Si", 0.3333, 0.6667, 0.2312], ["Si", 0.3333, 0.1667, 0.2312], ["Si", 0.5, 0.5, 0.2312], ["Si", 0.6667, 0.8333, 0.2312], ["Si", 0.5, 1.0, 0.2312], ["Si", 0.6667, 0.3333, 0.2312], ["Si", 0.8333, 0.6667, 0.2312], ["Si", 0.8333, 0.1667, 0.2312], ["C", 0.1667, 0.6667, 0.2457], ["C", 0.3333, 0.0, 0.2457], ["C", 0.1667, 0.1667, 0.2457], ["C", 0.3333, 0.5, 0.2457], ["C", 0.5, 0.8333, 0.2457], ["C", 0.5, 0.3333, 0.2457], ["C", 0.6667, 0.6667, 0.2457], ["C", 0.8333, 0.0, 0.2457], ["C", 0.6667, 0.1667, 0.2457], ["C", 0.8333, 0.5, 0.2457], ["C", 0.0, 0.8333, 0.2457], ["C", 0.0, 0.3333, 0.2457], ["H", 0.1667, 0.6667, 0.2702], ["H", 0.3333, 0.0, 0.2702], ["H", 0.1667, 0.1667, 0.2702], ["H", 0.3333, 0.5, 0.2702], ["H", 0.5, 0.8333, 0.2702], ["H", 0.5, 0.3333, 0.2702], ["H", 0.6667, 0.6667, 0.2702], ["H", 0.8333, 0.0, 0.2702], ["H", 0.6667, 0.1667, 0.2702], ["H", 0.8333, 0.5, 0.2702], ["H", 0.0, 0.8333, 0.2702], ["H", 0.0, 0.3333, 0.2702], ["Zr", 0.0089, 0.3029, 0.7014], ["O", 0.3036, 0.5668, 0.8467], ["O", 0.5236, 0.0095, 0.6661], ["O", 0.1617, 0.834, 0.6659], ["O", 0.6763, 0.8494, 0.9634], ["O", 0.2708, 0.4657, 0.7862], ["O", 0.5037, 0.4962, 0.6681], ["Zr", 0.9156, 0.4518, 0.7593], ["O", 0.6626, 0.0959, 0.8349], ["O", 0.0237, 0.5066, 0.6673], ["O", 0.106, 0.2678, 0.8352], ["O", 0.2341, 0.1144, 0.8401], ["Zr", 0.0873, 0.1003, 0.8735], ["O", 0.0799, 0.6508, 0.7827], ["Hf", 0.3015, 0.3204, 0.8124], ["O", 0.8976, 0.0097, 0.8444], ["Hf", 0.3931, 0.5762, 0.7469], ["O", 0.3583, 0.2459, 0.7786], ["O", 0.899, 0.2767, 0.8608], ["O", 0.7357, 0.031, 0.7841], ["Hf", 0.5772, 0.4419, 0.875], ["O", 0.851, 0.6953, 0.9614], ["O", 0.9469, 0.3476, 0.7942], ["Zr", 0.6932, 0.2402, 0.8671], ["O", 0.5974, 0.849, 0.8979], ["O", 0.5713, 0.8137, 0.84], ["Zr", 0.3306, 0.4723, 0.9352], ["O", 0.2849, 0.5992, 0.9033], ["O", 0.8468, 0.1965, 0.6681], ["Zr", 0.215, 0.9351, 0.8202], ["O", 0.5005, 0.0019, 0.9598], ["Zr", 0.3683, 0.3222, 0.7013], ["O", 0.2173, 0.1066, 0.7225], ["Zr", 0.1588, 0.6684, 0.6969], ["O", 0.5266, 0.512, 0.726], ["O", 0.4338, 0.9878, 0.7227], ["Zr", 0.6278, 0.1856, 0.7015], ["O", 0.9725, 0.1478, 0.7301], ["Hf", 0.369, 0.0665, 0.922], ["O", 0.7164, 0.1638, 0.9093], ["Zr", 0.9617, 0.774, 0.7606], ["O", 0.3415, 0.8684, 0.905], ["O", 0.314, 0.1598, 0.6668], ["O", 0.0217, 0.4688, 0.9079], ["Hf", 0.8033, 0.9669, 0.7445], ["O", 0.0918, 0.7847, 0.7223], ["O", 0.8095, 0.3035, 0.7259], ["O", 0.3501, 0.1612, 0.9602], ["O", 0.3137, 0.6494, 0.9613], ["O", 0.0662, 0.5632, 0.8454], ["Hf", 0.8808, 0.1727, 0.8197], ["O", 0.8201, 0.1668, 0.9618], ["O", 0.1599, 0.9439, 0.7777], ["Zr", 0.6795, 0.6681, 0.6978], ["O", 0.5013, 0.2548, 0.7234], ["O", 0.7404, 0.4216, 0.8446], ["O", 0.1722, 0.3359, 0.9628], ["O", 0.681, 0.342, 0.9633], ["Zr", 0.8301, 0.3582, 0.934], ["Hf", 0.4042, 0.7603, 0.8715], ["Zr", 0.9237, 0.6096, 0.8645], ["O", 0.9015, 0.9353, 0.9009], ["O", 0.8628, 0.8703, 0.7775], ["O", 0.8244, 0.6678, 0.6675], ["O", 0.8809, 0.8391, 0.7191], ["O", 0.4707, 0.4203, 0.8374], ["O", 0.0299, 0.8038, 0.8419], ["Hf", 0.535, 0.9272, 0.8035], ["O", 0.4266, 0.0285, 0.7927], ["Hf", 0.506, 0.861, 0.7002], ["Hf", 0.3579, 0.0887, 0.7528], ["O", 0.4924, 0.209, 0.8885], ["O", 0.162, 0.3235, 0.6678], ["Zr", 0.7413, 0.8395, 0.8666], ["O", 0.7426, 0.6555, 0.8687], ["O", 0.0217, 0.7156, 0.906], ["O", 0.4884, 0.5105, 0.9639], ["O", 0.8163, 0.5655, 0.7564], ["Hf", 0.9862, 0.858, 0.9333], ["Zr", 0.0922, 0.9474, 0.6947], ["O", 0.1625, 0.8347, 0.9599], ["O", 0.0092, 0.0042, 0.9636], ["Zr", 0.656, 0.9837, 0.9361], ["O", 0.3326, 0.6976, 0.7232], ["O", 0.2526, 0.3996, 0.7226], ["O", 0.1775, 0.0214, 0.9064], ["O", 0.6557, 0.322, 0.6668], ["O", 0.6413, 0.806, 0.6687], ["O", 0.6018, 0.77, 0.7301], ["O", 0.3254, 0.8236, 0.8343], ["O", 0.6875, 0.0285, 0.7159], ["Zr", 0.1625, 0.6683, 0.9297], ["Zr", 0.1176, 0.4231, 0.8711], ["O", 0.7598, 0.437, 0.9], ["O", 0.4073, 0.7356, 0.783], ["O", 0.0671, 0.4958, 0.7265], ["O", 0.4624, 0.4777, 0.903], ["O", 0.0022, 0.5148, 0.963], ["Hf", 0.2146, 0.6079, 0.8069], ["O", 0.158, 0.284, 0.8967], ["O", 0.3354, 0.7034, 0.6666], ["O", 0.991, 0.0017, 0.6649]]}, "structure_after_r2scan": {"lattice_angstrom": [[9.228, 5.328, 0.0], [-9.228, 5.328, 0.0], [0.0, 0.0, 43.563]], "sites_fractional": [["Si", 0.0012, 0.4984, 0.6293], ["Si", 0.165, 0.8325, 0.6282], ["Si", 0.9973, 0.0006, 0.6278], ["Si", 0.1638, 0.3303, 0.6298], ["Si", 0.332, 0.6715, 0.629], ["Si", 0.3313, 0.166, 0.6286], ["Si", 0.4983, 0.4965, 0.6294], ["Si", 0.662, 0.828, 0.6297], ["Si", 0.5038, 0.0013, 0.6287], ["Si", 0.6642, 0.3308, 0.6299], ["Si", 0.8328, 0.666, 0.6295], ["Si", 0.8333, 0.1698, 0.6304], ["C", 0.1647, 0.6664, 0.6142], ["C", 0.334, 0.9992, 0.6153], ["C", 0.1652, 0.1663, 0.6141], ["C", 0.332, 0.5009, 0.6164], ["C", 0.5001, 0.8332, 0.6144], ["C", 0.4989, 0.3323, 0.6146], ["C", 0.6652, 0.6642, 0.615], ["C", 0.8284, 0.9988, 0.6159], ["C", 0.6676, 0.1677, 0.6146], ["C", 0.8331, 0.4988, 0.616], ["C", 0.9985, 0.8329, 0.6145], ["C", 0.9998, 0.3325, 0.6147], ["Si", 0.1662, 0.6664, 0.5711], ["Si", 0.3336, 0.9999, 0.5715], ["Si", 0.1664, 0.1669, 0.5712], ["Si", 0.3329, 0.5001, 0.572], ["Si", 0.5003, 0.8333, 0.5712], ["Si", 0.4999, 0.3332, 0.5714], ["Si", 0.6663, 0.6661, 0.5715], ["Si", 0.8318, 0.9998, 0.5718], ["Si", 0.6671, 0.167, 0.5715], ["Si", 0.8332, 0.4996, 0.5719], ["Si", 0.9996, 0.8329, 0.5712], ["Si", 0.9997, 0.3329, 0.5715], ["C", 0.1667, 0.5, 0.5569], ["C", 0.3333, 0.8333, 0.5569], ["C", 0.1667, 1.0, 0.5569], ["C", 0.3333, 0.3333, 0.5569], ["C", 0.5, 0.6667, 0.5569], ["C", 0.5, 0.1667, 0.5569], ["C", 0.6667, 0.5, 0.5569], ["C", 0.8333, 0.8333, 0.5569], ["C", 0.6667, 1.0, 0.5569], ["C", 0.8333, 0.3333, 0.5569], ["C", 0.0, 0.6667, 0.5569], ["C", 0.0, 0.1667, 0.5569], ["Si", 0.1667, 0.5, 0.5135], ["Si", 0.3333, 0.8333, 0.5135], ["Si", 0.1667, 1.0, 0.5135], ["Si", 0.3333, 0.3333, 0.5135], ["Si", 0.5, 0.6667, 0.5135], ["Si", 0.5, 0.1667, 0.5135], ["Si", 0.6667, 0.5, 0.5135], ["Si", 0.8333, 0.8333, 0.5135], ["Si", 0.6667, 1.0, 0.5135], ["Si", 0.8333, 0.3333, 0.5135], ["Si", 0.0, 0.6667, 0.5135], ["Si", 0.0, 0.1667, 0.5135], ["C", 0.1667, 0.6667, 0.499], ["C", 0.3333, 0.0, 0.499], ["C", 0.1667, 0.1667, 0.499], ["C", 0.3333, 0.5, 0.499], ["C", 0.5, 0.8333, 0.499], ["C", 0.5, 0.3333, 0.499], ["C", 0.6667, 0.6667, 0.499], ["C", 0.8333, 0.0, 0.499], ["C", 0.6667, 0.1667, 0.499], ["C", 0.8333, 0.5, 0.499], ["C", 0.0, 0.8333, 0.499], ["C", 0.0, 0.3333, 0.499], ["Si", 0.1667, 0.6667, 0.4557], ["Si", 0.3333, 0.0, 0.4557], ["Si", 0.1667, 0.1667, 0.4557], ["Si", 0.3333, 0.5, 0.4557], ["Si", 0.5, 0.8333, 0.4557], ["Si", 0.5, 0.3333, 0.4557], ["Si", 0.6667, 0.6667, 0.4557], ["Si", 0.8333, 0.0, 0.4557], ["Si", 0.6667, 0.1667, 0.4557], ["Si", 0.8333, 0.5, 0.4557], ["Si", 0.0, 0.8333, 0.4557], ["Si", 0.0, 0.3333, 0.4557], ["C", 1.0, 0.5, 0.4413], ["C", 0.1667, 0.8333, 0.4413], ["C", 0.0, 0.0, 0.4413], ["C", 0.1667, 0.3333, 0.4413], ["C", 0.3333, 0.6667, 0.4413], ["C", 0.3333, 0.1667, 0.4413], ["C", 0.5, 0.5, 0.4413], ["C", 0.6667, 0.8333, 0.4413], ["C", 0.5, 1.0, 0.4413], ["C", 0.6667, 0.3333, 0.4413], ["C", 0.8333, 0.6667, 0.4413], ["C", 0.8333, 0.1667, 0.4413], ["Si", 1.0, 0.5, 0.3979], ["Si", 0.1667, 0.8333, 0.3979], ["Si", 0.0, 0.0, 0.3979], ["Si", 0.1667, 0.3333, 0.3979], ["Si", 0.3333, 0.6667, 0.3979], ["Si", 0.3333, 0.1667, 0.3979], ["Si", 0.5, 0.5, 0.3979], ["Si", 0.6667, 0.8333, 0.3979], ["Si", 0.5, 1.0, 0.3979], ["Si", 0.6667, 0.3333, 0.3979], ["Si", 0.8333, 0.6667, 0.3979], ["Si", 0.8333, 0.1667, 0.3979], ["C", 0.1667, 0.6667, 0.3834], ["C", 0.3333, 0.0, 0.3834], ["C", 0.1667, 0.1667, 0.3834], ["C", 0.3333, 0.5, 0.3834], ["C", 0.5, 0.8333, 0.3834], ["C", 0.5, 0.3333, 0.3834], ["C", 0.6667, 0.6667, 0.3834], ["C", 0.8333, 0.0, 0.3834], ["C", 0.6667, 0.1667, 0.3834], ["C", 0.8333, 0.5, 0.3834], ["C", 0.0, 0.8333, 0.3834], ["C", 0.0, 0.3333, 0.3834], ["H", 0.1667, 0.6667, 0.3588], ["H", 0.3333, 0.0, 0.3588], ["H", 0.1667, 0.1667, 0.3588], ["H", 0.3333, 0.5, 0.3588], ["H", 0.5, 0.8333, 0.3588], ["H", 0.5, 0.3333, 0.3588], ["H", 0.6667, 0.6667, 0.3588], ["H", 0.8333, 0.0, 0.3588], ["H", 0.6667, 0.1667, 0.3588], ["H", 0.8333, 0.5, 0.3588], ["H", 0.0, 0.8333, 0.3588], ["H", 0.0, 0.3333, 0.3588], ["Si", 0.0002, 0.5018, 0.0009], ["Si", 0.1663, 0.8337, 0.9992], ["Si", 0.0031, 0.0017, 0.0005], ["Si", 0.1669, 0.3314, 0.0001], ["Si", 0.3313, 0.6624, 0.9997], ["Si", 0.3365, 0.1666, 0.9979], ["Si", 0.5002, 0.501, 0.0009], ["Si", 0.6693, 0.833, 0.001], ["Si", 0.499, 0.9995, 0.9995], ["Si", 0.6679, 0.3348, 0.0004], ["Si", 0.8355, 0.6699, 0.999], ["Si", 0.8317, 0.1648, 0.0001], ["C", 0.1676, 0.6681, 0.0139], ["C", 0.3333, 0.9992, 0.0133], ["C", 0.1704, 0.1672, 0.0139], ["C", 0.3324, 0.4993, 0.0151], ["C", 0.4991, 0.8321, 0.0134], ["C", 0.5004, 0.3331, 0.0138], ["C", 0.6684, 0.6668, 0.0144], ["C", 0.8353, 0.0011, 0.0146], ["C", 0.6651, 0.1653, 0.0143], ["C", 0.8341, 0.5022, 0.0143], ["C", 0.0021, 0.8341, 0.0145], ["C", 0.9992, 0.3329, 0.0137], ["Si", 0.1668, 0.6672, 0.0576], ["Si", 0.3331, 0.9998, 0.0573], ["Si", 0.168, 0.1668, 0.0574], ["Si", 0.333, 0.4998, 0.0579], ["Si", 0.4994, 0.8329, 0.0574], ["Si", 0.4996, 0.3328, 0.0574], ["Si", 0.6673, 0.6666, 0.0577], ["Si", 0.8339, 0.0004, 0.0578], ["Si", 0.666, 0.1661, 0.0577], ["Si", 0.8333, 0.5007, 0.0577], ["Si", 0.0005, 0.8332, 0.0577], ["Si", 0.9996, 0.3329, 0.0576], ["C", 0.1667, 0.5, 0.0721], ["C", 0.3333, 0.8333, 0.0721], ["C", 0.1667, 1.0, 0.0721], ["C", 0.3333, 0.3333, 0.0721], ["C", 0.5, 0.6667, 0.0721], ["C", 0.5, 0.1667, 0.0721], ["C", 0.6667, 0.5, 0.0721], ["C", 0.8333, 0.8333, 0.0721], ["C", 0.6667, 1.0, 0.0721], ["C", 0.8333, 0.3333, 0.0721], ["C", 0.0, 0.6667, 0.0721], ["C", 0.0, 0.1667, 0.0721], ["Si", 0.1667, 0.5, 0.1156], ["Si", 0.3333, 0.8333, 0.1156], ["Si", 0.1667, 1.0, 0.1156], ["Si", 0.3333, 0.3333, 0.1156], ["Si", 0.5, 0.6667, 0.1156], ["Si", 0.5, 0.1667, 0.1156], ["Si", 0.6667, 0.5, 0.1156], ["Si", 0.8333, 0.8333, 0.1156], ["Si", 0.6667, 1.0, 0.1156], ["Si", 0.8333, 0.3333, 0.1156], ["Si", 0.0, 0.6667, 0.1156], ["Si", 0.0, 0.1667, 0.1156], ["C", 0.1667, 0.6667, 0.1301], ["C", 0.3333, 0.0, 0.1301], ["C", 0.1667, 0.1667, 0.1301], ["C", 0.3333, 0.5, 0.1301], ["C", 0.5, 0.8333, 0.1301], ["C", 0.5, 0.3333, 0.1301], ["C", 0.6667, 0.6667, 0.1301], ["C", 0.8333, 0.0, 0.1301], ["C", 0.6667, 0.1667, 0.1301], ["C", 0.8333, 0.5, 0.1301], ["C", 0.0, 0.8333, 0.1301], ["C", 0.0, 0.3333, 0.1301], ["Si", 0.1667, 0.6667, 0.1734], ["Si", 0.3333, 0.0, 0.1734], ["Si", 0.1667, 0.1667, 0.1734], ["Si", 0.3333, 0.5, 0.1734], ["Si", 0.5, 0.8333, 0.1734], ["Si", 0.5, 0.3333, 0.1734], ["Si", 0.6667, 0.6667, 0.1734], ["Si", 0.8333, 0.0, 0.1734], ["Si", 0.6667, 0.1667, 0.1734], ["Si", 0.8333, 0.5, 0.1734], ["Si", 0.0, 0.8333, 0.1734], ["Si", 0.0, 0.3333, 0.1734], ["C", 1.0, 0.5, 0.1877], ["C", 0.1667, 0.8333, 0.1877], ["C", 0.0, 0.0, 0.1877], ["C", 0.1667, 0.3333, 0.1877], ["C", 0.3333, 0.6667, 0.1877], ["C", 0.3333, 0.1667, 0.1877], ["C", 0.5, 0.5, 0.1877], ["C", 0.6667, 0.8333, 0.1877], ["C", 0.5, 1.0, 0.1877], ["C", 0.6667, 0.3333, 0.1877], ["C", 0.8333, 0.6667, 0.1877], ["C", 0.8333, 0.1667, 0.1877], ["Si", 1.0, 0.5, 0.2312], ["Si", 0.1667, 0.8333, 0.2312], ["Si", 0.0, 0.0, 0.2312], ["Si", 0.1667, 0.3333, 0.2312], ["Si", 0.3333, 0.6667, 0.2312], ["Si", 0.3333, 0.1667, 0.2312], ["Si", 0.5, 0.5, 0.2312], ["Si", 0.6667, 0.8333, 0.2312], ["Si", 0.5, 1.0, 0.2312], ["Si", 0.6667, 0.3333, 0.2312], ["Si", 0.8333, 0.6667, 0.2312], ["Si", 0.8333, 0.1667, 0.2312], ["C", 0.1667, 0.6667, 0.2457], ["C", 0.3333, 0.0, 0.2457], ["C", 0.1667, 0.1667, 0.2457], ["C", 0.3333, 0.5, 0.2457], ["C", 0.5, 0.8333, 0.2457], ["C", 0.5, 0.3333, 0.2457], ["C", 0.6667, 0.6667, 0.2457], ["C", 0.8333, 0.0, 0.2457], ["C", 0.6667, 0.1667, 0.2457], ["C", 0.8333, 0.5, 0.2457], ["C", 0.0, 0.8333, 0.2457], ["C", 0.0, 0.3333, 0.2457], ["H", 0.1667, 0.6667, 0.2702], ["H", 0.3333, 0.0, 0.2702], ["H", 0.1667, 0.1667, 0.2702], ["H", 0.3333, 0.5, 0.2702], ["H", 0.5, 0.8333, 0.2702], ["H", 0.5, 0.3333, 0.2702], ["H", 0.6667, 0.6667, 0.2702], ["H", 0.8333, 0.0, 0.2702], ["H", 0.6667, 0.1667, 0.2702], ["H", 0.8333, 0.5, 0.2702], ["H", 0.0, 0.8333, 0.2702], ["H", 0.0, 0.3333, 0.2702], ["Zr", 0.0051, 0.2845, 0.7012], ["O", 0.3044, 0.5506, 0.8479], ["O", 0.5236, 0.0032, 0.6662], ["O", 0.1548, 0.8248, 0.6665], ["O", 0.674, 0.8431, 0.9635], ["O", 0.2741, 0.4483, 0.7868], ["O", 0.5026, 0.4909, 0.6677], ["Zr", 0.9185, 0.4339, 0.7601], ["O", 0.657, 0.0807, 0.835], ["O", 0.0191, 0.5013, 0.667], ["O", 0.104, 0.2515, 0.8358], ["O", 0.2291, 0.0944, 0.8403], ["Zr", 0.0854, 0.0859, 0.8738], ["O", 0.0863, 0.6276, 0.7819], ["Hf", 0.2994, 0.2992, 0.813], ["O", 0.8958, 0.9913, 0.8443], ["Hf", 0.3909, 0.5579, 0.7468], ["O", 0.3464, 0.2186, 0.779], ["O", 0.8952, 0.2595, 0.861], ["O", 0.731, 0.0134, 0.7845], ["Hf", 0.5751, 0.4278, 0.8764], ["O", 0.8502, 0.6887, 0.9616], ["O", 0.9466, 0.3225, 0.7937], ["Zr", 0.6901, 0.2254, 0.8673], ["O", 0.5965, 0.8354, 0.8985], ["O", 0.5706, 0.7975, 0.8407], ["Zr", 0.3338, 0.4675, 0.9359], ["O", 0.2782, 0.586, 0.9039], ["O", 0.8404, 0.1881, 0.6681], ["Zr", 0.2137, 0.9174, 0.82], ["O", 0.4982, 0.9961, 0.9601], ["Zr", 0.3707, 0.306, 0.7017], ["O", 0.2105, 0.0801, 0.7209], ["Zr", 0.1527, 0.6529, 0.6973], ["O", 0.5278, 0.4981, 0.7258], ["O", 0.4153, 0.9591, 0.7221], ["Zr", 0.6293, 0.1762, 0.7007], ["O", 0.9637, 0.1227, 0.7287], ["Hf", 0.3671, 0.0556, 0.9232], ["O", 0.7152, 0.152, 0.9094], ["Zr", 0.9487, 0.7499, 0.7622], ["O", 0.3448, 0.8593, 0.9055], ["O", 0.3258, 0.1679, 0.6658], ["O", 0.0147, 0.462, 0.9065], ["Hf", 0.7919, 0.9479, 0.7445], ["O", 0.0698, 0.7537, 0.7227], ["O", 0.8081, 0.2904, 0.7258], ["O", 0.349, 0.1579, 0.9602], ["O", 0.3153, 0.6456, 0.9614], ["O", 0.0653, 0.5446, 0.8447], ["Hf", 0.8765, 0.1533, 0.8205], ["O", 0.8168, 0.1592, 0.9619], ["O", 0.1494, 0.9184, 0.7778], ["Zr", 0.6709, 0.6559, 0.6962], ["O", 0.4964, 0.2331, 0.7244], ["O", 0.7436, 0.4077, 0.8452], ["O", 0.1717, 0.3325, 0.9627], ["O", 0.6811, 0.3369, 0.9631], ["Zr", 0.8285, 0.3467, 0.9345], ["Hf", 0.4037, 0.7457, 0.8723], ["Zr", 0.9241, 0.5915, 0.8654], ["O", 0.9, 0.9225, 0.901], ["O", 0.8491, 0.8477, 0.7776], ["O", 0.829, 0.6723, 0.6673], ["O", 0.8675, 0.8179, 0.7201], ["O", 0.4696, 0.3944, 0.8381], ["O", 0.029, 0.7812, 0.8409], ["Hf", 0.5317, 0.9095, 0.8042], ["O", 0.4186, 0.0036, 0.7917], ["Hf", 0.4976, 0.8463, 0.6999], ["Hf", 0.3468, 0.0627, 0.752], ["O", 0.4894, 0.1961, 0.8895], ["O", 0.1569, 0.3202, 0.6674], ["Zr", 0.7404, 0.8224, 0.8671], ["O", 0.7425, 0.639, 0.8689], ["O", 0.0208, 0.7069, 0.9065], ["O", 0.4922, 0.506, 0.9638], ["O", 0.8116, 0.5405, 0.762], ["Hf", 0.9859, 0.8504, 0.9339], ["Zr", 0.0673, 0.9187, 0.6956], ["O", 0.1642, 0.8307, 0.9599], ["O", 0.0085, 0.9988, 0.9634], ["Zr", 0.65, 0.9725, 0.9361], ["O", 0.3278, 0.6738, 0.7224], ["O", 0.2514, 0.3765, 0.7236], ["O", 0.1771, 0.0095, 0.9069], ["O", 0.6549, 0.3182, 0.6672], ["O", 0.639, 0.8007, 0.6681], ["O", 0.5955, 0.7554, 0.7289], ["O", 0.3267, 0.8077, 0.8347], ["O", 0.678, 0.0151, 0.7166], ["Zr", 0.1594, 0.6588, 0.93], ["Zr", 0.1152, 0.4082, 0.8715], ["O", 0.7535, 0.4225, 0.9009], ["O", 0.4111, 0.7189, 0.7829], ["O", 0.0661, 0.4758, 0.7258], ["O", 0.4594, 0.4736, 0.902], ["O", 0.0016, 0.5079, 0.9627], ["Hf", 0.2194, 0.591, 0.8073], ["O", 0.1538, 0.2685, 0.8969], ["O", 0.3315, 0.6994, 0.6664], ["O", 0.9943, 0.9998, 0.6651]]}, "definitions": "The barrier for holes is the channel's valence edge less the insulator's, and that for electrons is the insulator's conduction edge less the channel's. By our own rule, the glass's valence edge passes over one filled level for every 20 anions, which in oxides usually puts it 0.2 to 0.7 eV under the highest, and with nitrogen can put it further. Its conduction edge passes over up to as many empty levels that are spread over fewer than ten atoms.", "run_times": ["r²SCAN and HSE06 on the channel's crystal (8 atoms): 8 s on 16 vCPUs (Intel Xeon).", "melt, quench and vibrations of the glass with PET-MAD, 6 runs (99 atoms): 1,718 to 1,877 s each on 4 vCPUs (AMD EPYC).", "r²SCAN relaxation of the glass in the DFT code, 6 runs (99 atoms): 141 to 843 s each on 16 vCPUs (AMD EPYC, Intel Xeon).", "levels of the glass in the DFT code, once with HSE06 and twice with dielectric-dependent PBE0, 6 runs (99 atoms): 269 to 452 s each on 16 vCPUs (AMD EPYC).", "melt and quench of the insulator on the channel with PET-MAD, 10 runs (270 atoms): 1,110 to 1,715 s each on 16 vCPUs (AMD EPYC).", "r²SCAN relaxation of the stack in the DFT code, 10 runs (366 atoms): 184 to 446 s each on 16 vCPUs (AMD EPYC)."]}